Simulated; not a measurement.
{"formula": "Na3NdTb2S6", "space_group": "C2/m", "property": "refractive index and optical absorption", "method": {"name": "r²SCAN by independent particles, moved to HSE06's gap, without excitons, local fields, phonons or spin–orbit coupling", "program": "our DFT code", "known_error": "We have no test with 4f electrons held in the core, and in our tests on 54 other crystals with direct gaps over 1.2 eV, it missed the refractive index measured below the gap by 3% on average."}, "notes": ["The 4f electrons of Nd and Tb are held in the core, so every transition from or to them is missing, and the real crystal can absorb light below these onsets.", "The onsets share the error of HSE06's gap. In our tests on six semiconductors with 4f electrons in the core, HSE06's gap was narrower than the measured one, mostly an edge of absorption, by 0.35 eV on average and by up to 0.6.", "Coordinates of k are in the reciprocal axes of the conventional cell.", "The remaining notes are on the crystal's structure and ground state.", "Nd and Tb are calculated as trivalent, with their 4f electrons held in the core, so those moments and levels are left out. Their PAW files are pslibrary's, regenerated with an added f projector that was set by agreement with VASP.", "The gap in r²SCAN is usually too narrow, but the 4f levels that are left out, above all Pr's and Tb's, can really lie inside a wide gap, and make the real one narrower still."], "structure": {"cell": {"a": 6.99, "b": 12.107, "c": 7.029, "beta": 109.37}, "sites": [["Na", "2a", 0, 0, 0], ["Na", "4g", 0, 0.3335, 0], ["Nd", "2d", 0, 0.5, 0.5], ["Tb", "4h", 0, 0.1668, 0.5], ["S", "4i", 0.2363, 0, 0.7318], ["S", "8j", 0.2475, 0.3295, 0.7309]], "relaxed_in": "r²SCAN", "starting_structure": "a calculated one from the Alexandria database"}, "values": {"refractive_index_at_long_wavelengths": 2.23, "electronic_permittivity": 4.96, "refractive_index_at_589_nm": 2.34, "refractive_index_at_589_nm_by_polarisation": {"perpendicular to the ab plane": 2.24, "along a": 2.39, "along b": 2.39}, "birefringence_at_long_wavelengths": 0.12, "birefringence_at_589_nm": 0.149, "abbe_number": 15, "onset_of_direct_absorption_at_1_per_μm_eV": 3.85, "onset_above_band_gap_eV": 0.71, "onset_of_direct_absorption_at_10_per_μm_eV": 3.91, "direct_absorption_at_589_nm_per_μm": 0, "efficiency_of_an_ideal_solar_cell_0.5_μm_thick_by_direct_absorption_percent": 0.2}, "ground_state": {"method": "r²SCAN", "program": "our DFT code", "energy_above_hull_meV_per_atom": 3, "magnetic_order_without_4f_moments": "none"}, "notes_on_the_results": {"notes": ["Every transition is moved up by 0.57 eV, which makes the least direct gap 3.48 eV, as in HSE06. The band gap in HSE06 is 3.14 eV, and without phonons nothing is absorbed between the two.", "The transition across r²SCAN's least direct gap, at the zone-boundary point k = (0.5, 0.5, −0.5), is weak: its Kane energy 2|p|²/m is 0.01 eV, as a mean over polarisations. The first transition at that point whose mean Kane energy is 1 eV or more lies 0.41 eV higher.", "Direct absorption that is under 1 per μm, but can still matter in a thick piece, begins at the least direct gap of 3.48 eV.", "The polarisations' onsets lie close together: their spread, from where one reaches 1 per μm to where all do, is 0.02 eV.", "Up to 10 eV, the mean ε₂, smoothed by 0.1 eV, has peaks of 8.4 at 4.5 eV and 9.7 at 7.1 eV.", "Sunlight (AM1.5G) offers 1.2 mA/cm² above the band gap of 3.14 eV, of which a film 500 nm thick on a mirror, with no reflection at its front, absorbs 0.1 by direct transitions. With only the radiative loss of a perfect absorber with that gap, a film's efficiency would be 0.2%. With so indirect a gap a real film also absorbs with a phonon's help, as silicon does, and could be far more efficient."]}, "run_times": {"this_property": ["Our DFT code, HSE06 single point with band energies (12 atoms, 36 k-points, bands at 3 k-points): 96 s on 16 vCPUs (Intel Xeon).", "Our DFT code, r²SCAN single point with independent-particle optics (12 atoms, 4×4×4 k-mesh, 116 bands, k·p interpolation between the k-points): 3.4 min on 4 vCPUs (Intel Xeon).", "Our DFT code, r²SCAN single point with independent-particle optics (12 atoms, 4×4×4 k-mesh, 1 k-point for the optics, 39 empty bands): 43 s on 4 vCPUs (Intel Xeon).", "Together these used 42 vCPU-minutes."]}}